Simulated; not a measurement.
{"formula": "CdFe2Br8", "space_group": "C2/m", "property": "relaxed structure and formation energy", "method": {"name": "r²SCAN+U+rVV10 (U = 2.5 eV on Fe)", "program": "dft", "known_error": "On oxides and halides with a U in our tests, it missed measured formation enthalpies by 0.03 eV per atom and volumes by 2% on average. Its competing phases and elements may have used any of our builds. Put on one zero, their energies agreed within 0.13 meV per atom in nine of ten, but about one magnetic run in fifty ended in another state."}, "notes": ["A learned potential took the relaxation's first steps, and DFT finished it. No distortion of lower symmetry was looked for, except any that an order of spins or orbitals brings, so the crystal may be unstable against one.", "The hull is built from a list of measured and predicted phases of these elements, in the same method. Most of those were relaxed by a learned potential and then loosely by DFT, which in a few left the potential's cell as it was.", "The energies of the metals with a U, and of O₂, F₂ and Cl₂, each have a shift that is fitted to measured formation enthalpies.", "A label such as Br1 counts that element's sites, in the structure's order.", "The formation energy is relative to hcp Cd, Fe's fitted energy and solid Br₂.", "Its gap is called direct or indirect in the zone of the magnetic cell, which is twice as large as the crystal's primitive cell and folds its bands.", "In our tests on five chlorides and bromides, the gap in r²SCAN with a U was up to 1.5 eV too narrow.", "r²SCAN+U+rVV10 can choose the wrong magnetic order, or give one to a crystal that really has none."], "caution": "Some of these results are doubtful; see the notes after them.", "structure": {"cell": {"a": 13.583, "b": 7.858, "c": 6.408, "beta": 93.58}, "sites": [["Cd", "2a", 0, 0, 0], ["Fe", "4i", 0.1763, 0, 0.6249], ["Br", "4i", 0.1754, 0, 0.2548], ["Br", "4i", 0.3388, 0, 0.7476], ["Br", "8j", 0.0872, 0.2377, 0.7512]], "relaxed_in": "r²SCAN+U+rVV10 (U = 2.5 eV on Fe)", "before_relaxation": {"source": "a calculated one from the Open Quantum Materials Database", "space_group": "C2/m", "cell": {"a": 12.012, "b": 10.58, "c": 6.507, "beta": 94.77}, "sites": [["Cd", "2a", 0, 0, 0], ["Fe", "4i", 0.2037, 0, 0.6402], ["Br", "4i", 0.1991, 0, 0.2748], ["Br", "4i", 0.3882, 0, 0.7604], ["Br", "8j", 0.1062, 0.1782, 0.7644]]}}, "values": {"formation_energy_eV_per_atom": -0.712, "energy_above_hull_meV_per_atom": 52, "band_gap_eV": 2.06, "gap_is_direct": false, "least_direct_gap_eV": 2.11, "density_g_per_cm3": 4.2, "volume_Å3_per_atom": 31.03, "magnetic_order": "antiferromagnetic", "kind_of_order_is_decided_in_this_method": true, "net_moment_μB_per_formula_unit": 0.0, "dimensions_of_bonding": 1, "is_polar": false, "nearest_neighbours_Å": {"Fe–Br": 2.3, "Cd–Br": 2.77}, "neighbours": {"Cd": "6 Br (4 at 2.77 and 2 at 2.80 Å) [CdBr₆ octahedron, angles 85 to 95°]", "Fe": "4 Br (1 at 2.30, 1 at 2.37 and 2 at 2.39 Å) [FeBr₄ tetrahedron, angles 103 to 112°]", "Br1": "1 Fe at 2.37 Å and 1 Cd at 2.80 Å (Fe–Br–Cd 122°)", "Br2": "1 Fe at 2.30 Å", "Br3": "1 Fe at 2.39 Å and 1 Cd at 2.77 Å (Fe–Br–Cd 85°)"}, "shortest_distances_of_other_pairs_Å": {"Cd–Fe": 3.5}, "lowest_mixture_of_other_formulas": [{"formula": "FeBr3", "space_group": "R-3", "share_of_atoms": 0.727, "formation_energy_eV_per_atom": -0.658, "structure_is_from": "the Materials Project"}, {"formula": "CdBr2", "space_group": "P6_3mc", "share_of_atoms": 0.273, "formation_energy_eV_per_atom": -1.048, "structure_is_from": "the Materials Project"}], "energy_above_that_mixture_meV_per_atom": 52}, "notes_on_the_results": {"notes": ["The crystal's relaxation moved far from the starting structure.", "Through its 6 Br, Cd shares edges with 2 Fe, and corners with 2 Fe. Through its 4 Br, Fe shares an edge with 1 Cd, and a corner with 1 Cd.", "The strongest bonds, judged by their lengths, form chains, and the shortest contact between those is Br–Br at 3.83 Å.", "Another structure of this formula, one from OQMD in space group C2/m too, lies 1 meV per atom above the crystal, which counts as a tie, and has nearly the same volume.", "Occupations of the d shells' natural orbitals, out of 1 for each spin, with U = 2.5 eV on Fe: Fe, majority 1.00 × 5 and minority 0.29, 0.28, 0.25, 0.14, 0.10."]}, "run_times": {"relaxation_and_ground_state": ["The learned potential PET-OMat, first guess at the structure, which DFT may not use (11 atoms): 9 s on 4 vCPUs (AMD EPYC).", "r²SCAN+U+rVV10 single point, 9 runs (11 atoms): from 8 s (30 k-points, spin-polarised, light settings) to 20 s (24 k-points, spin-polarised, light settings) on 4 vCPUs, summing to 1.9 min.", "r²SCAN+U+rVV10 single point, 17 runs (spin-polarised, light settings): from 5 s (22 atoms, 12 k-points) to 27 s (22 atoms, 3×3×3 k-mesh) on 16 vCPUs, summing to 3.0 min.", "r²SCAN+U+rVV10 relaxation, 4 runs (spin-polarised): from 9 s (11 atoms, 120 k-points, 2 steps) to 26 s (11 atoms, 24 k-points, 11 steps) on 16 vCPUs, summing to 68 s.", "r²SCAN+U+rVV10 single point with band energies, 2 runs (22 atoms, 60 k-points, spin-polarised): 15 s (bands at 20 k-points) and 31 s (bands at 43 k-points) on 16 vCPUs (AMD EPYC).", "Together these used 87 vCPU-minutes."]}}